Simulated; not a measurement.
{"formula": "K3TbGe3O8(OH)2", "space_group": "Pnma", "property": "relaxed structure and formation energy", "method": {"name": "r²SCAN", "program": "our DFT code", "known_error": "On compounds of trivalent lanthanides with 4f in the core in our tests, it missed measured volumes by 1.5% and five formation enthalpies by 0.1 eV per atom on average. Its competing phases and elements may have used any of our builds. Put on one zero, their energies agreed within 0.13 meV per atom in nine of ten, but about one magnetic run in fifty ended in another state."}, "notes": ["A learned potential took the relaxation's first steps, and DFT finished it. No distortion of lower symmetry was looked for, except any that an order of spins or orbitals brings, so the crystal may be unstable against one.", "The hull is built from a list of measured and predicted phases of these elements, in the same method. Most of those were relaxed by a learned potential and then loosely by DFT, which in a few left the potential's cell as it was.", "A label such as K1 counts that element's sites, in the structure's order.", "Our list of phases has no other structure of this formula, so none was compared.", "Tb is calculated as trivalent, with its 4f electrons held in the core, so their moment and levels are left out. Its PAW file is pslibrary's, regenerated with an added f projector that was set by agreement with VASP.", "Holding 4f in the core leaves false steps in formation energy from one lanthanide to the next. In our tests against measurement, and relative to La₂O₃, the sesquioxides in plain r²SCAN are bound too weakly by 0.4 eV for each Pr, 0.25 for Nd and 0.1 for Sm, and too strongly by up to 0.1 for Tb to Er and 0.2 for Tm. Gd's and Lu's, with 4f in the valence, are 0.15 and 0.2 too weak on that scale. The steps are smaller in alloys. The energy above the hull mostly cancels these steps. A frozen 4f shell overstates the lanthanides' contraction. In our r²SCAN tests against measured cells, insulators' volumes were typically 2% too large with Pr or Nd and 1 to 2% too small with Dy to Tm, against 0.5% too large with Y, La or Lu. Tb's filled 4f level can really lie above the anions' bands, and narrow the gap greatly. Tb₂O₃'s measured optical gap is 3.8 eV (quoted by Gillen et al., arXiv:1208.0503), while in our test HSE06 gave 5.1 with Tb's 4f shell frozen.", "The gap in r²SCAN is usually too narrow, unless a real 4f level lies inside it."], "values": {"formation_energy_eV_per_atom": -2.1, "energy_above_hull_meV_per_atom": 0, "band_gap_eV": 4.51, "gap_is_direct": true, "least_direct_gap_eV": 4.51, "density_g_per_cm3": 3.86, "volume_Å3_per_atom": 14.85, "magnetic_order_without_4f_moments": "none", "dimensions_of_bonding": 3, "is_polar": false, "nearest_neighbours_Å": {"O–H": 1.0, "Ge–O": 1.71, "Tb–O": 2.22, "K–O": 2.69}, "neighbours": {"K1": "11 O at 2.70 to 3.25 Å", "K2": "8 O at 2.69 to 3.32 Å [2 more O at 3.79 to 3.82 Å]", "Tb": "6 O at 2.22 to 2.32 Å [TbO₆ octahedron, angles 86 to 98°]", "Ge1 and Ge2": "4 O at 1.71 to 1.80 Å [GeO₄ tetrahedron, angles 98 to 117°]", "O1": "1 Ge at 1.71 Å, 1 Tb at 2.22 Å and 4 K (1 at 3.02, 1 at 3.04 and 2 at 3.32 Å)", "O2": "1 Ge at 1.71 Å, 1 Tb at 2.25 Å and 1 K at 2.70 Å", "O3": "1 H at 1.65 Å (bonded to another atom), 1 Ge at 1.74 Å, 1 Tb at 2.32 Å and 2 K at 2.92 and 3.07 Å", "O4": "1 Ge at 1.72 Å, 1 Tb at 2.27 Å and 3 K (1 at 2.80, 1 at 2.83 and 1 at 3.24 Å)", "O5": "1 H at 1.00 Å, 1 Ge at 1.80 Å and 4 K at 3.02 to 3.30 Å", "O6": "2 Ge at 1.78 and 1.79 Å (124° apart) and 2 K at 2.69 and 3.25 Å", "H": "1 O at 1.00 Å, facing 1 O at 1.65 Å (O–H···O 174°)"}, "shortest_distances_of_other_pairs_Å": {"Ge–Ge": 3.16, "K–Ge": 3.37, "Tb–Ge": 3.53, "K–K": 3.75, "K–Tb": 3.8}, "lowest_mixture_of_other_formulas": [{"formula": "KGeO2(OH)", "space_group": "Cmc2_1", "share_of_atoms": 0.316, "formation_energy_eV_per_atom": -1.727, "structure_is_by_analogy": true}, {"formula": "Tb2Ge2O7", "space_group": "P4_12_12", "share_of_atoms": 0.289, "formation_energy_eV_per_atom": -2.853, "structure_is_from": "the Materials Project"}, {"formula": "K2GeO3", "space_group": "Cmce", "share_of_atoms": 0.263, "formation_energy_eV_per_atom": -1.932, "structure_is_by_analogy": true}, {"formula": "K2Ge(OH)6", "space_group": "R-3", "share_of_atoms": 0.132, "formation_energy_eV_per_atom": -1.443, "structure_is_from": "OQMD"}], "energy_above_that_mixture_meV_per_atom": -30}, "structure": {"cell": {"a": 13.702, "b": 13.609, "c": 6.052}, "sites": [["K", "4c", 0.1292, 0.25, 0.0802], ["K", "8d", 0.1324, 0.0177, 0.4134], ["Tb", "4c", 0.4581, 0.25, 0.9147], ["Ge", "4c", 0.2447, 0.25, 0.5891], ["Ge", "8d", 0.0992, 0.599, 0.9112], ["O", "4c", 0.1198, 0.25, 0.5782], ["O", "4c", 0.2968, 0.25, 0.8465], ["O", "8d", 0.0324, 0.6298, 0.1448], ["O", "8d", 0.04, 0.6269, 0.6677], ["O", "8d", 0.131, 0.029, 0.9147], ["O", "8d", 0.2195, 0.6473, 0.9228], ["H", "8d", 0.0711, 0.0687, 0.8832]], "relaxed_in": "r²SCAN", "before_relaxation": {"source": "a calculated one from the Materials Project", "space_group": "Pnma", "cell": {"a": 13.762, "b": 14.088, "c": 6.114}, "sites": [["K", "4c", 0.1313, 0.25, 0.0805], ["K", "8d", 0.1352, 0.0152, 0.4103], ["Tb", "4c", 0.4591, 0.25, 0.9104], ["Ge", "4c", 0.2445, 0.25, 0.5873], ["Ge", "8d", 0.0989, 0.6035, 0.9088], ["O", "4c", 0.1193, 0.25, 0.5764], ["O", "4c", 0.2974, 0.25, 0.8437], ["O", "8d", 0.0287, 0.6316, 0.1397], ["O", "8d", 0.0421, 0.63, 0.6616], ["O", "8d", 0.1338, 0.0212, 0.9132], ["O", "8d", 0.221, 0.649, 0.9212], ["H", "8d", 0.0751, 0.0624, 0.8838]]}}, "measured": ["Measured at an unlisted temperature: a = 13.655 Å, b = 13.654 Å and c = 6.059 Å (Liu et al., RSC Advances, 2014; COD 7216744). The relaxed volume is 0.1% smaller. In the measured cell, the relaxed fractional coordinates put every atom but H within 0.06 Å of its measured place, and every H within 0.21 Å. A measured place of H is often rough, above all where it was found with X-rays, which hardly see H and put it too near the atom that it is bonded to."], "notes_on_the_results": {"notes": ["Through its 6 O, Tb shares corners with 6 Ge. Through its 4 O, Ge1 shares corners with 2 Tb and 2 Ge (Ge–O–Ge 124°). Through its 4 O, Ge2 shares corners with 2 Tb and 1 Ge (Ge–O–Ge 124°). That count leaves out K.", "The formation energy is relative to bcc K, hcp Tb (taken without spin, though weak 5d moments would lower that metal by about 20 meV per atom in r²SCAN with 4f frozen), diamond Ge, O₂ molecules and H₂ molecules.", "The relaxed crystal is itself among the listed phases, one from the Materials Project, and the Materials Project or the COD lists a sample in its space group.", "No moments survive from a start with parallel spins.", "The band gap is direct, at Γ. The valence bands are as high at a point near k = (0, 0, 0.29), to within 0.01 eV. Here k is in the reciprocal axes of the conventional cell."]}, "run_times": {"relaxation_and_ground_state": ["The learned potential PET-OMat, first guess at the structure, which DFT may not use (76 atoms): 11 s on 4 vCPUs (AMD EPYC).", "Our DFT code, r²SCAN single point (76 atoms, 8 k-points, spin-polarised): 45 s on 4 vCPUs (AMD EPYC).", "Our DFT code, r²SCAN single point (76 atoms, 32 k-points): 4 s on one H100 GPU.", "Our DFT code, r²SCAN relaxation (76 atoms, 8 k-points, 7 steps): 6 s on one H100 GPU.", "Our DFT code, r²SCAN single point with band energies (76 atoms, 8 k-points, bands at 73 k-points): 6 s on one H100 GPU.", "Our DFT code, r²SCAN single point with band energies (76 atoms, 8 k-points, bands at 19 k-points): 32 s on 16 vCPUs (Intel Xeon).", "Together these used 12 vCPU-minutes and 16 s of an H100."]}}